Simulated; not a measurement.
{"formula": "Nb6RuPd", "space_group": "Pm-3", "property": "Bader charges", "method": {"name": "r²SCAN, with Bader's analysis of the density", "program": "our DFT code", "known_error": "In our tests on over 100 crystals, our DFT code's and VASP's mean charges of an element differed by 0.01 e in the median, and by about 0.3 e at most, in perchlorates, where our DFT code's match a calculation with all the electrons."}, "notes": ["A Bader charge is not an oxidation state: in a salt it's usually smaller, and in an alloy it also counts how the atoms share the space.", "Our own script averages the atoms' charges, and gives any maximum of the density on a bond between two like atoms of a non-metal or metalloid to those atoms.", "Electrons between the atoms, as in an electride, count as an atom's unless the density has a maximum there."], "values": {"mean_charges_e": {"Nb": 0.57, "Ru": -1.79, "Pd": -1.64}, "mean_basin_volumes_Å3": {"Nb": 15.8, "Ru": 21.7, "Pd": 20.8}}, "structure": {"cell": {"a": 5.159}, "sites": [["Nb", "6f", 0.2471, 0, 0.5], ["Ru", "1a", 0, 0, 0], ["Pd", "1b", 0.5, 0.5, 0.5]], "relaxed_in": "r²SCAN", "starting_structure": "a calculated one, made by putting other elements into a structure from the Materials Project or the Crystallography Open Database and relaxing it with the learned potential PET-OMat"}, "ground_state": {"method": "r²SCAN", "program": "our DFT code", "energy_above_hull_meV_per_atom": 15, "magnetic_order": "none"}, "run_times": {"this_property": ["Our DFT code, r²SCAN single point with Bader charges (8 atoms, 686 k-points): 21 s on 4 vCPUs (AMD EPYC)."]}}